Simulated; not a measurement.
{"series": "Core levels after adsorption of compounds of Mo on bare C54-TiSi₂(001)", "what_changes": "the ligands", "about": "These values are gathered from the members' own records, and the series may have further members that aren't given here. A pair of members is compared in the methods that have both. The methods disagree on it if two put it in opposite orders, each by more than any stated margin, and it's otherwise too close to tell if one is within that margin. Signs are counted likewise. A percentage is null where the mean size is within the margin. Agreement between methods doesn't show that they're right.", "quantities": [{"quantity": "Mo 3d5/2 binding energy from the Fermi level, in eV", "methods_and_checks": ["Plane-wave PAW DFT in VASP 6.6.1, as the difference of total energies with and without a core hole, corrected on a surface for the hole's periodic images. Each functional takes the same structure, which r²SCAN+rVV10 in our DFT code relaxed, mostly from a learned potential's proposal. Each element's binding energies are tied to one measured line, so the functionals' agreement on their size shows little, and it's their changes between members that test them. The runs have a frozen core, and on our test molecules r²SCAN's 2p shifts of Al, Si, P and S were on average 6 to 7% larger than all-electron PySCF's, by up to 0.6 eV, and some metals' were off by as large a share or more. A small shift whose initial- and final-state parts nearly cancel can be off by a larger one. A member with unlike atoms of an element gives the sort that its note names. Unless the quantity names an element, that atom can be of another element from one member to the next, as the one that binds comes first. Outside metals each face has its own zero, its vacuum level, so a change of binding energy between faces includes that of their potentials, and spectra wouldn't show it as it stands. Members can differ in their site and coverage, and their own records have the known errors."], "members": [{"member": "MoO2Cl2", "note": "3d5/2 of Mo in MoO2Cl2, bonded to 2 O and 2 Cl, and to 2 Si and Ti of the surface; its own record has a doubt; its sort is unchecked against measurements", "r²SCAN": 228.4, "RPBE": 228.32, "PBEsol": 228.31}, {"member": "MoOCl4", "note": "3d5/2 of Mo in MoOCl4, bonded to O and 4 Cl, and to 2 Si and Ti of the surface; its own record has a doubt; its sort is unchecked against measurements", "r²SCAN": 228.49, "RPBE": 228.39, "PBEsol": 228.38}, {"member": "MoCl5", "note": "3d5/2 of Mo in MoCl5, bonded to 5 Cl, and to 2 Si and 2 Ti of the surface; its own record has a doubt; its sort is unchecked against measurements", "r²SCAN": 228.2, "RPBE": 228.1, "PBEsol": 228.08}, {"member": "MoF6", "note": "3d5/2 of Mo in MoF6, bonded to 6 F, and to 2 Si of the surface; its own record has a doubt; its sort is unchecked against measurements", "r²SCAN": 229.77, "RPBE": 229.64, "PBEsol": 229.64}, {"member": "Mo(CO)6", "note": "", "r²SCAN": 227.98, "RPBE": 227.98, "PBEsol": 227.94}], "agreement": {"margin": 0.1, "all methods": {"on_each_member's_sign": {"agree": 5, "disagree": 0}, "on_each_pair's_order": {"agree": 9, "disagree": 0, "too_close_to_tell": 1}}, "RPBE against r²SCAN": {"on_each_member's_sign": {"agree": 5, "disagree": 0}, "on_each_pair's_order": {"agree": 9, "disagree": 0, "too_close_to_tell": 1}, "mean_difference": -0.082, "mean_absolute_difference_as_percent_of_the_mean_size": 0.0, "mean_absolute_difference_in_changes_between_members_as_percent_of_their_mean_size": 7.2}, "PBEsol against r²SCAN": {"on_each_member's_sign": {"agree": 5, "disagree": 0}, "on_each_pair's_order": {"agree": 9, "disagree": 0, "too_close_to_tell": 1}, "mean_difference": -0.098, "mean_absolute_difference_as_percent_of_the_mean_size": 0.0, "mean_absolute_difference_in_changes_between_members_as_percent_of_their_mean_size": 5.4}}}, {"quantity": "shift of the named atom's line from the free molecule's, in eV", "methods_and_checks": ["Plane-wave PAW DFT in VASP 6.6.1, as the difference of total energies with and without a core hole, corrected on a surface for the hole's periodic images. Each functional takes the same structure, which r²SCAN+rVV10 in our DFT code relaxed, mostly from a learned potential's proposal. Each element's binding energies are tied to one measured line, so the functionals' agreement on their size shows little, and it's their changes between members that test them. The runs have a frozen core, and on our test molecules r²SCAN's 2p shifts of Al, Si, P and S were on average 6 to 7% larger than all-electron PySCF's, by up to 0.6 eV, and some metals' were off by as large a share or more. A small shift whose initial- and final-state parts nearly cancel can be off by a larger one. A member with unlike atoms of an element gives the sort that its note names. Unless the quantity names an element, that atom can be of another element from one member to the next, as the one that binds comes first. Outside metals each face has its own zero, its vacuum level, so a change of binding energy between faces includes that of their potentials, and spectra wouldn't show it as it stands. Members can differ in their site and coverage, and their own records have the known errors."], "members": [{"member": "MoO2Cl2", "note": "3d5/2 of Mo in MoO2Cl2, bonded to 2 O and 2 Cl, and to 2 Si and Ti of the surface; counted from free MoO2Cl2's Mo bonded to 2 O and 2 Cl; its own record has a doubt; its sort is unchecked against measurements", "r²SCAN": -7.46, "RPBE": -7.17, "PBEsol": -6.99}, {"member": "MoOCl4", "note": "3d5/2 of Mo in MoOCl4, bonded to O and 4 Cl, and to 2 Si and Ti of the surface; counted from free MoOCl4's Mo bonded to O and 4 Cl; its own record has a doubt; its sort is unchecked against measurements", "r²SCAN": -7.83, "RPBE": -7.5, "PBEsol": -7.31}, {"member": "MoF6", "note": "3d5/2 of Mo in MoF6, bonded to 6 F, and to 2 Si of the surface; counted from free MoF6's Mo bonded to 6 F; its own record has a doubt; its sort is unchecked against measurements", "r²SCAN": -10.14, "RPBE": -9.62, "PBEsol": -9.43}, {"member": "Mo(CO)6", "note": "", "r²SCAN": -3.11, "RPBE": -3.07, "PBEsol": -3.0}], "agreement": {"margin": 0.1, "all methods": {"on_each_member's_sign": {"agree": 4, "disagree": 0}, "on_each_pair's_order": {"agree": 6, "disagree": 0}}, "RPBE against r²SCAN": {"on_each_member's_sign": {"agree": 4, "disagree": 0}, "on_each_pair's_order": {"agree": 6, "disagree": 0}, "mean_difference": 0.295, "mean_absolute_difference_as_percent_of_the_mean_size": 4.1, "mean_absolute_difference_in_changes_between_members_as_percent_of_their_mean_size": 6.9}, "PBEsol against r²SCAN": {"on_each_member's_sign": {"agree": 4, "disagree": 0}, "on_each_pair's_order": {"agree": 6, "disagree": 0}, "mean_difference": 0.453, "mean_absolute_difference_as_percent_of_the_mean_size": 6.3, "mean_absolute_difference_in_changes_between_members_as_percent_of_their_mean_size": 8.6}}}, {"quantity": "Cl 2p3/2 binding energy from the Fermi level, in eV", "methods_and_checks": ["Plane-wave PAW DFT in VASP 6.6.1, as the difference of total energies with and without a core hole, corrected on a surface for the hole's periodic images. Each functional takes the same structure, which r²SCAN+rVV10 in our DFT code relaxed, mostly from a learned potential's proposal. Each element's binding energies are tied to one measured line, so the functionals' agreement on their size shows little, and it's their changes between members that test them. The runs have a frozen core, and on our test molecules r²SCAN's 2p shifts of Al, Si, P and S were on average 6 to 7% larger than all-electron PySCF's, by up to 0.6 eV, and some metals' were off by as large a share or more. A small shift whose initial- and final-state parts nearly cancel can be off by a larger one. A member with unlike atoms of an element gives the sort that its note names. Unless the quantity names an element, that atom can be of another element from one member to the next, as the one that binds comes first. Outside metals each face has its own zero, its vacuum level, so a change of binding energy between faces includes that of their potentials, and spectra wouldn't show it as it stands. Members can differ in their site and coverage, and their own records have the known errors."], "members": [{"member": "MoO2Cl2", "note": "2p3/2 of Cl in MoO2Cl2, bonded to Mo, and to Ti of the surface; its own record has a doubt; its sort is unchecked against measurements", "r²SCAN": 198.61, "RPBE": 198.62, "PBEsol": 198.69}, {"member": "MoOCl4", "note": "2p3/2 of Cl in MoOCl4, bonded to Mo, and to Ti of the surface; its own record has a doubt; its sort is unchecked against measurements", "r²SCAN": 198.47, "RPBE": 198.53, "PBEsol": 198.62}, {"member": "MoCl5", "note": "2p3/2 of Cl in MoCl5, bonded to Mo, and to Ti of the surface; its sort is unchecked against measurements", "r²SCAN": 198.55, "RPBE": 198.56, "PBEsol": 198.64}], "agreement": {"margin": 0.1, "all methods": {"on_each_member's_sign": {"agree": 3, "disagree": 0}, "on_each_pair's_order": {"agree": 0, "disagree": 0, "too_close_to_tell": 3}}, "RPBE against r²SCAN": {"on_each_member's_sign": {"agree": 3, "disagree": 0}, "on_each_pair's_order": {"agree": 0, "disagree": 0, "too_close_to_tell": 3}, "mean_difference": 0.0267, "mean_absolute_difference_as_percent_of_the_mean_size": 0.0, "mean_absolute_difference_in_changes_between_members_as_percent_of_their_mean_size": null}, "PBEsol against r²SCAN": {"on_each_member's_sign": {"agree": 3, "disagree": 0}, "on_each_pair's_order": {"agree": 0, "disagree": 0, "too_close_to_tell": 3}, "mean_difference": 0.107, "mean_absolute_difference_as_percent_of_the_mean_size": 0.1, "mean_absolute_difference_in_changes_between_members_as_percent_of_their_mean_size": null}}}, {"quantity": "O 1s binding energy from the Fermi level, in eV", "methods_and_checks": ["Plane-wave PAW DFT in VASP 6.6.1, as the difference of total energies with and without a core hole, corrected on a surface for the hole's periodic images. Each functional takes the same structure, which r²SCAN+rVV10 in our DFT code relaxed, mostly from a learned potential's proposal. Each element's binding energies are tied to one measured line, so the functionals' agreement on their size shows little, and it's their changes between members that test them. The runs have a frozen core, and on our test molecules r²SCAN's 2p shifts of Al, Si, P and S were on average 6 to 7% larger than all-electron PySCF's, by up to 0.6 eV, and some metals' were off by as large a share or more. A small shift whose initial- and final-state parts nearly cancel can be off by a larger one. A member with unlike atoms of an element gives the sort that its note names. Unless the quantity names an element, that atom can be of another element from one member to the next, as the one that binds comes first. Outside metals each face has its own zero, its vacuum level, so a change of binding energy between faces includes that of their potentials, and spectra wouldn't show it as it stands. Members can differ in their site and coverage, and their own records have the known errors."], "members": [{"member": "MoO2Cl2", "note": "1s of O in MoO2Cl2, bonded to Mo, and to Si and Ti of the surface; its own record has a doubt; its sort is unchecked against measurements", "r²SCAN": 530.03, "RPBE": 530.03, "PBEsol": 530.24}, {"member": "MoOCl4", "note": "1s of O in MoOCl4, bonded to Mo, and to Ti of the surface; its own record has a doubt; its sort is unchecked against measurements", "r²SCAN": 529.26, "RPBE": 529.36, "PBEsol": 529.6}, {"member": "Mo(CO)6", "note": "", "r²SCAN": 531.69, "RPBE": 531.64, "PBEsol": 531.83}], "agreement": {"margin": 0.1, "all methods": {"on_each_member's_sign": {"agree": 3, "disagree": 0}, "on_each_pair's_order": {"agree": 3, "disagree": 0}}, "RPBE against r²SCAN": {"on_each_member's_sign": {"agree": 3, "disagree": 0}, "on_each_pair's_order": {"agree": 3, "disagree": 0}, "mean_difference": 0.0167, "mean_absolute_difference_as_percent_of_the_mean_size": 0.0, "mean_absolute_difference_in_changes_between_members_as_percent_of_their_mean_size": 6.2}, "PBEsol against r²SCAN": {"on_each_member's_sign": {"agree": 3, "disagree": 0}, "on_each_pair's_order": {"agree": 3, "disagree": 0}, "mean_difference": 0.23, "mean_absolute_difference_as_percent_of_the_mean_size": 0.0, "mean_absolute_difference_in_changes_between_members_as_percent_of_their_mean_size": 8.2}}}, {"quantity": "shift from the substrate's own line, of a surface atom that the species has changed, in eV", "methods_and_checks": ["Plane-wave PAW DFT in VASP 6.6.1, as the difference of total energies with and without a core hole, corrected on a surface for the hole's periodic images. Each functional takes the same structure, which r²SCAN+rVV10 in our DFT code relaxed, mostly from a learned potential's proposal. Each element's binding energies are tied to one measured line, so the functionals' agreement on their size shows little, and it's their changes between members that test them. The runs have a frozen core, and on our test molecules r²SCAN's 2p shifts of Al, Si, P and S were on average 6 to 7% larger than all-electron PySCF's, by up to 0.6 eV, and some metals' were off by as large a share or more. A small shift whose initial- and final-state parts nearly cancel can be off by a larger one. A member with unlike atoms of an element gives the sort that its note names. Unless the quantity names an element, that atom can be of another element from one member to the next, as the one that binds comes first. Outside metals each face has its own zero, its vacuum level, so a change of binding energy between faces includes that of their potentials, and spectra wouldn't show it as it stands. Members can differ in their site and coverage, and their own records have the known errors."], "members": [{"note": "2p3/2 of surface Ti bonded to 8 Si, and to O of the species; its own record has a doubt; its sort is unchecked against measurements", "r²SCAN": 0.82, "RPBE": 0.76, "PBEsol": 0.75}, {"note": "2p3/2 of surface Ti bonded to 8 Si, and to Cl and Mo of the species; its own record has a doubt; its sort is unchecked against measurements", "RPBE": 0.63, "PBEsol": 0.63}, {"note": "2p3/2 of surface Ti bonded to 7 Si, and to F of the species; its own record has a doubt; its sort is unchecked against measurements", "r²SCAN": 0.99, "RPBE": 0.92, "PBEsol": 0.92}, {"note": "2p3/2 of surface Ti bonded to 5 Si, and to 2 C of the species; its sort is unchecked against measurements", "r²SCAN": 0.71, "RPBE": 0.66, "PBEsol": 0.65}]}]}